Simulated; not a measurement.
{"formula": "PON", "space_group": "Cc", "property": "effective masses", "method": {"name": "r²SCAN without spin–orbit coupling or phonons, as the bare bands' conductivity masses, averaged over each edge's carriers at 300 K", "program": "The DFT code and BoltzTraP2 26.3.1", "known_error": "In our tests against HSE06 with spin–orbit coupling, r²SCAN's mean masses were 8% off for the electrons of 12 semiconductors and 13% off for the holes of nine, which were mostly too light."}, "notes": ["A carrier's mass is the harmonic mean over directions.", "The distance to the next band is the least at one k-point, among the states within 0.1 eV of the edge.", "Coordinates of k are in the reciprocal axes of the conventional cell.", "The remaining notes are on the crystal's structure and ground state.", "The gap in r²SCAN is typically 20 to 30% too narrow, by our tests."], "structure": {"cell": {"a": 6.555, "b": 6.573, "c": 4.619, "beta": 130.81}, "sites": [["P", "4a", 0, 0.1399, 0], ["O", "4a", 0.0717, 0.0609, 0.7476], ["N", "4a", 0.1921, 0.3201, 0.2515]], "relaxed_in": "r²SCAN", "starting_structure": "a calculated one from the Alexandria database"}, "values": {"electron_mass_mₑ": 1.1, "electron_masses_by_direction_mₑ": {"at 15° from the normal to the bc plane": 0.7, "at 15° from c": 1.3, "along b": 1.7}, "electron_density_of_states_mass_mₑ": 1.1, "effective_density_of_conduction_states_at_300_K_per_cm3": 3e+19, "conduction_bottom_at": "Γ", "distance_to_the_next_conduction_band_eV": 0.34, "hole_mass_mₑ": 1.4, "hole_masses_by_direction_mₑ": {"normal to the bc plane": 0.68, "along b": 2.7, "along c": 4.5}, "hole_density_of_states_mass_mₑ": 1.9, "effective_density_of_valence_states_at_300_K_per_cm3": 6.6e+19, "valence_top_at": "zone-boundary point k = (0, 1, 0)", "distance_to_the_next_valence_band_eV": 0.44}, "ground_state": {"method": "r²SCAN", "program": "dft", "energy_above_hull_meV_per_atom": 0, "magnetic_order": "none"}, "run_times": {"this_property": ["r²SCAN single point with band energies, 5 runs (6 atoms, 5×5×5 k-mesh): from 6 s (bands at 205 k-points) to 7 s (bands at 320 k-points) on 4 vCPUs (AMD EPYC), summing to 31 s.", "BoltzTraP2, band interpolation and Boltzmann transport (6 atoms, 3 bands, 722 irreducible k-points): 17 s on 4 vCPUs (AMD EPYC).", "Together these used 3.2 vCPU-minutes."]}}